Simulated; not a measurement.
{"formula": "SrMg3Rh2", "space_group": "P6/mmm", "property": "electric field gradients and quadrupole couplings", "method": {"name": "r²SCAN", "program": "dft", "known_error": "In our tests on 74 crystals, 83 quadrupole couplings of various elements lay typically 10% from the measured ones, and within 25% four times in five, though small ones can be far off."}, "notes": ["The gradients are for atoms at rest. Vzz is the tensor's principal value of largest size. A coupling is the size of eQVzz/h, for the isotope's tabulated quadrupole moment Q (Stone, IAEA, INDC(NDS)-0833, 2021). A site's number counts its element's sites in the structure's order."], "caution": "Some of these results are doubtful; see the notes after them.", "structure": {"cell": {"a": 10.063, "c": 4.274}, "sites": [["Sr", "1a", 0, 0, 0], ["Sr", "2d", "1/3", "2/3", 0.5], ["Mg", "3f", 0.5, 0, 0], ["Mg", "6k", 0.2897, 0, 0.5], ["Rh", "6l", 0.1813, 0.3626, 0]], "relaxed_in": "r²SCAN", "starting_structure": "a calculated one from the Alexandria database"}, "values": {"sites": {"Sr1": {"Vzz_1e21_V_per_m2": 11.4, "asymmetry": 0.0, "isotope": "87Sr", "quadrupole_coupling_size_MHz": 84.4, "highest_NQR_line_MHz": 14.1}, "Sr2": {"Vzz_1e21_V_per_m2": -1.22, "asymmetry": 0.0, "isotope": "87Sr", "quadrupole_coupling_size_MHz": 8.97, "highest_NQR_line_MHz": 1.49}, "Mg1": {"Vzz_1e21_V_per_m2": -2.97, "asymmetry": 0.83, "Vzz_axis": "at right angles to c", "isotope": "25Mg", "quadrupole_coupling_size_MHz": 14.3, "highest_NQR_line_MHz": 3.89}, "Mg2": {"Vzz_1e21_V_per_m2": 2.39, "asymmetry": 0.58, "Vzz_axis": "at right angles to c", "isotope": "25Mg", "quadrupole_coupling_size_MHz": 11.5, "highest_NQR_line_MHz": 3.26}, "Rh": {"Vzz_1e21_V_per_m2": -6.65, "asymmetry": 0.59}}}, "ground_state": {"method": "r²SCAN", "program": "dft", "energy_above_hull_meV_per_atom": 31, "magnetic_order": "none"}, "notes_on_the_results": {"notes": ["At Sr1, Sr2 and Rh, a coarser mesh of k-points may change the gradient by up to a quarter, or by 0.04 × 10²¹ V/m² where it is small.", "Where the asymmetry is near 1, Vzz's sign and axis say little."]}, "run_times": {"this_property": ["r²SCAN single point with electric field gradients (18 atoms, 735 k-points): 19 s on 16 vCPUs (AMD EPYC).", "r²SCAN single point with electric field gradients (18 atoms, 300 k-points): 34 s on 4 vCPUs (AMD EPYC).", "Together these used 7.3 vCPU-minutes."]}}